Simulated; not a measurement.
{"material": "amorphous SiO₂/largely crystalline HfO₂ with an oxide layer of 75% Ta and 25% Zr", "family": "dipole layers between amorphous silica and largely crystalline hafnia", "design": {"dopant": "Zr", "codopant": "Ta", "share": 75}, "added_cations_1e14_per_cm2": {"Ta": 5.44, "Zr": 1.81}, "method": "Learned potentials made this structure. NEP89 quenched the two films, and PET-MAD relaxed them, and then, with every mass set to 25 u, melted the middle of the stack at 5000 K, held it at 3200 K for 4.5 ps, cooled it to 1400 K in 9 ps and then to 100 K, and relaxed it. r²SCAN at 500 eV (PAW, Γ point, dipole correction) then relaxed it for up to 12 steps, towards 0.12 eV/Å. Atoms tagged 0 stayed where the potentials put them, and those tagged 2 moved as one body. The undoped stacks' and crystalline oxides' values were calculated beforehand in the DFT code, with the same PAW files. A threshold shift is the vacuum step of a blank, which is the same stack with a layer of HfO₂, less this stack's.", "check_against_measurements": "This method missed its check: for six elements, differences between mean shifts were 0.32 V off, where 0.25 was allowed and predicting no change gives 0.44. That supports a large change's direction, and not its size. The other quantities are unchecked. No measured shift was compared for Zr.", "limits": "There is no silicon channel, gate metal or fixed charge, and the layer was put at the interface by hand. The potentials have no explicit long-range electrostatics. PET-MAD's energies favour large dipoles more than r²SCAN's do, so it probably exaggerates differences between layers. The slab's free faces can set its gap. The melt's height is fixed by an assumed volume for each oxide, which the added thickness mostly repeats.", "note": "This is one small glass. Its step scatters from glass to glass by 0.6 to 1.2 V, depending on the layer, so only the mean of many is a prediction. A state's shares are as the DFT code divides it among the atoms, and another division would give other shares.", "zero_of_the_shifts": "The blank only adds HfO₂ to HfO₂, which should shift nothing, yet its vacuum step lies 0.26 ± 0.05 V from that of the stack with no layer, for an unknown cause. So the zero of these shifts is unsure by about that much, and those from the blank were mostly more negative than the measured ones. This layer's mean shift is negative from the blank and positive from the stack with no layer, so the calculation doesn't show which way it moves a threshold.", "threshold_shift_of_all_cells_V": {"mean": -0.092, "standard_error": 0.071, "cells": 126, "mean_from_the_stack_with_no_layer": 0.18}, "r2SCAN": {"vacuum_step_hafnia_less_silica_eV": -1.603, "slab_gap_eV": 3.763, "highest_filled_state_shares": {"Si": 0.0, "O": 0.95, "Hf": 0.05, "Zr": 0.0, "Ta": 0.0}, "lowest_empty_state_shares": {"Si": 0.03, "O": 0.36, "Hf": 0.0, "Zr": 0.11, "Ta": 0.5}, "threshold_shift_V": -0.18, "largest_force_left_eV_per_angstrom": 0.112, "dopants": {"Ta": {"effective_coordination_number": 4.76, "oxygen_bond_angstrom": 1.917, "share_of_its_oxygens_on_Si": 0.59, "share_of_its_oxygens_on_Hf": 0.34}, "Zr": {"effective_coordination_number": 4.62, "oxygen_bond_angstrom": 2.05, "share_of_its_oxygens_on_Si": 0.8, "share_of_its_oxygens_on_Hf": 0.1}}, "Si_O_Si_bridges": 36, "oxygens_on_one_Si": 25, "O_O_bonds": 0}, "structure_from_the_learned_potentials": {"cell_angstrom": [10.5, 10.5, 30.0], "elements": "Si Si Si O O Si O Si O O O O O Si O Si O Si O O O Si O O Si O O O O O Si Si Si O Si Si O Si O O O O Si O Si O O O O O Si Si O O O Si Si O O O Si O O Si O O O O O O O O O O Hf O Hf Hf Hf O O Hf O O O O O O Hf Hf O Hf Hf O O Hf Hf O O Hf Hf Hf O O O Hf O Hf O Hf Hf O O O O O Hf O O Hf O O O O O O O O O O Hf O O O O O Hf O O Hf O O O Hf O O O O Zr O O Ta Ta O O O O O Ta O Ta O O O O O Ta O O Ta Zr", "tags": "011111111000010101011101111100100011001111100111110000000001000010010111211122221121122112212122121221212111221211121122111121211211222121222221111111111111111111111111111", "positions_angstrom": [[6.223, 4.49, 6.679], [6.362, 4.196, 9.81], [8.733, 2.564, 10.57], [2.04, 4.807, 11.64], [9.72, 8.948, 14.682], [9.268, 7.24, 11.518], [10.225, 5.959, 11.378], [4.742, 9.438, 18.751], [8.63, 7.234, 13.0], [4.187, 0.811, 6.028], [7.568, 8.087, 6.13], [6.368, 3.982, 8.207], [7.666, 4.291, 5.931], [5.302, 8.393, 12.697], [9.73, 7.758, 7.611], [1.764, 3.786, 12.862], [4.166, 2.169, 8.222], [5.552, 3.059, 12.431], [9.373, 4.705, 7.865], [7.936, 7.152, 15.555], [0.138, 3.645, 13.207], [1.7, 1.018, 15.075], [4.89, 8.663, 6.483], [0.716, 8.375, 17.103], [9.115, 7.442, 14.517], [5.922, 5.719, 10.042], [7.048, 10.499, 10.985], [5.468, 3.245, 10.798], [3.679, 10.112, 8.322], [10.27, 10.38, 7.338], [7.49, 0.167, 9.428], [9.988, 9.17, 8.352], [6.169, 7.696, 6.939], [6.127, 0.39, 8.504], [6.531, 7.209, 10.04], [1.193, 5.789, 10.699], [9.416, 6.224, 5.581], [9.2, 7.764, 6.076], [10.176, 3.18, 10.273], [0.972, 5.119, 9.252], [4.799, 7.072, 13.527], [10.191, 8.557, 11.248], [1.174, 8.728, 10.552], [8.571, 9.499, 9.029], [10.389, 3.931, 8.878], [5.724, 7.991, 11.189], [8.302, 1.575, 9.377], [8.09, 7.145, 10.443], [1.863, 10.008, 11.228], [7.474, 4.908, 17.469], [9.216, 4.729, 6.235], [3.746, 9.859, 6.702], [6.428, 7.874, 8.562], [5.076, 3.48, 6.073], [2.205, 9.547, 6.161], [0.645, 10.102, 6.005], [0.906, 2.618, 6.336], [0.977, 9.071, 8.972], [0.717, 1.18, 5.533], [7.829, 3.908, 10.455], [3.995, 2.358, 6.602], [5.842, 6.102, 6.64], [2.51, 2.918, 6.21], [4.596, 0.791, 8.984], [4.13, 0.851, 10.51], [0.59, 2.769, 7.956], [10.373, 3.712, 5.659], [2.203, 0.128, 13.876], [10.183, 8.895, 5.31], [4.104, 9.451, 12.569], [2.461, 4.531, 14.142], [1.901, 7.268, 10.67], [9.796, 4.62, 22.868], [1.246, 6.033, 20.963], [7.905, 4.642, 19.451], [7.902, 5.902, 21.048], [1.047, 0.484, 23.161], [6.296, 8.393, 24.258], [2.792, 3.146, 24.26], [6.296, 9.867, 22.868], [0.739, 2.926, 20.223], [9.815, 1.439, 20.397], [6.295, 1.894, 22.675], [1.098, 0.507, 21.048], [2.93, 6.078, 18.927], [4.544, 1.85, 24.633], [1.046, 1.855, 24.633], [4.844, 8.605, 20.271], [6.431, 1.696, 20.459], [9.795, 3.148, 24.26], [2.797, 9.87, 22.874], [9.716, 7.21, 20.413], [6.292, 3.145, 24.259], [10.449, 6.535, 14.845], [1.046, 7.103, 24.633], [9.799, 8.397, 24.262], [4.584, 4.864, 19.371], [2.796, 1.897, 22.674], [8.36, 3.491, 15.237], [4.545, 0.483, 23.159], [4.543, 5.731, 23.153], [6.519, 7.532, 20.695], [6.299, 7.143, 22.671], [4.506, 1.127, 21.007], [8.041, 1.85, 24.631], [1.252, 9.812, 18.491], [3.138, 3.722, 20.11], [2.831, 7.41, 20.415], [8.046, 7.1, 24.626], [1.045, 5.736, 23.157], [2.597, 1.883, 20.644], [1.042, 4.297, 24.686], [8.027, 0.644, 21.084], [8.433, 2.853, 20.012], [4.475, 6.069, 21.041], [4.544, 4.291, 24.681], [1.259, 4.661, 19.28], [6.056, 3.684, 20.081], [9.802, 1.899, 22.676], [2.796, 8.395, 24.26], [5.776, 8.625, 17.695], [0.756, 5.53, 17.427], [3.136, 8.924, 18.762], [10.08, 0.395, 18.679], [8.044, 4.292, 24.682], [8.196, 8.46, 20.871], [9.798, 9.869, 22.873], [7.053, 2.091, 17.904], [8.577, 7.36, 18.606], [6.295, 4.617, 22.868], [7.165, 7.09, 17.38], [7.94, 9.998, 16.759], [4.547, 7.098, 24.626], [2.794, 7.146, 22.673], [9.806, 7.149, 22.674], [6.047, 1.577, 15.66], [8.044, 5.732, 23.155], [0.886, 8.355, 19.935], [2.792, 4.619, 22.871], [8.045, 0.481, 23.16], [4.548, 9.54, 24.685], [8.044, 9.541, 24.685], [1.048, 9.545, 24.69], [6.616, 3.476, 16.314], [4.809, 4.303, 13.097], [1.244, 0.221, 16.443], [5.993, 0.099, 19.174], [8.88, 1.779, 11.989], [6.946, 0.57, 12.867], [2.379, 2.338, 12.459], [5.025, 1.523, 12.8], [3.247, 2.158, 17.366], [4.109, 5.543, 14.398], [2.882, 2.037, 15.516], [9.822, 5.272, 19.529], [4.418, 0.249, 17.413], [5.379, 4.976, 15.626], [8.427, 0.836, 14.346], [1.189, 6.788, 16.244], [0.167, 1.636, 14.825], [9.166, 2.604, 13.822], [6.139, 6.256, 19.06], [1.943, 3.341, 17.749], [2.978, 6.6, 15.656], [6.462, 9.241, 13.469], [2.507, 1.016, 18.8], [6.384, 0.497, 17.168], [7.044, 2.856, 13.09], [4.679, 3.363, 17.659], [3.159, 0.538, 12.154], [9.638, 10.438, 15.85]]}, "structure_after_r2SCAN": {"cell_angstrom": [10.5, 10.5, 30.0], "elements": "Si Si Si O O Si O Si O O O O O Si O Si O Si O O O Si O O Si O O O O O Si Si Si O Si Si O Si O O O O Si O Si O O O O O Si Si O O O Si Si O O O Si O O Si O O O O O O O O O O Hf O Hf Hf Hf O O Hf O O O O O O Hf Hf O Hf Hf O O Hf Hf O O Hf Hf Hf O O O Hf O Hf O Hf Hf O O O O O Hf O O Hf O O O O O O O O O O Hf O O O O O Hf O O Hf O O O Hf O O O O Zr O O Ta Ta O O O O O Ta O Ta O O O O O Ta O O Ta Zr", "tags": "011111111000010101011101111100100011001111100111110000000001000010010111211122221121122112212122121221212111221211121122111121211211222121222221111111111111111111111111111", "positions_angstrom": [[6.223, 4.49, 6.679], [6.362, 4.192, 9.807], [8.73, 2.57, 10.558], [2.07, 4.8, 11.612], [9.773, 8.904, 14.65], [9.271, 7.205, 11.515], [10.242, 5.938, 11.351], [4.848, 9.454, 18.805], [8.664, 7.165, 13.011], [4.187, 0.811, 6.028], [7.568, 8.087, 6.13], [6.368, 3.982, 8.207], [7.666, 4.291, 5.931], [5.307, 8.378, 12.686], [9.73, 7.758, 7.611], [1.79, 3.776, 12.832], [4.166, 2.169, 8.222], [5.554, 3.024, 12.407], [9.373, 4.705, 7.865], [7.98, 7.141, 15.574], [0.162, 3.642, 13.16], [1.738, 1.023, 15.097], [4.89, 8.663, 6.483], [0.863, 8.324, 17.108], [9.158, 7.394, 14.524], [5.905, 5.709, 10.048], [7.044, 10.502, 10.978], [5.489, 3.201, 10.773], [3.679, 10.112, 8.322], [10.27, 10.38, 7.338], [7.49, 0.17, 9.422], [9.988, 9.17, 8.352], [6.169, 7.696, 6.939], [6.127, 0.39, 8.504], [6.523, 7.197, 10.037], [1.213, 5.782, 10.677], [9.416, 6.224, 5.581], [9.2, 7.764, 6.076], [10.177, 3.178, 10.269], [0.988, 5.11, 9.233], [4.832, 7.042, 13.508], [10.186, 8.528, 11.243], [1.168, 8.715, 10.549], [8.571, 9.499, 9.029], [10.389, 3.931, 8.878], [5.708, 7.992, 11.17], [8.298, 1.582, 9.367], [8.076, 7.12, 10.459], [1.848, 9.992, 11.244], [7.542, 4.889, 17.483], [9.216, 4.729, 6.235], [3.746, 9.859, 6.702], [6.428, 7.874, 8.562], [5.076, 3.48, 6.073], [2.205, 9.547, 6.161], [0.645, 10.102, 6.005], [0.906, 2.618, 6.336], [0.977, 9.071, 8.972], [0.717, 1.18, 5.533], [7.833, 3.918, 10.452], [3.995, 2.358, 6.602], [5.842, 6.102, 6.64], [2.51, 2.918, 6.21], [4.596, 0.791, 8.984], [4.129, 0.831, 10.51], [0.59, 2.769, 7.956], [10.373, 3.712, 5.659], [2.246, 0.134, 13.9], [10.183, 8.895, 5.31], [4.092, 9.418, 12.578], [2.474, 4.504, 14.124], [1.911, 7.264, 10.656], [9.897, 4.598, 22.92], [1.347, 6.018, 21.009], [7.998, 4.598, 19.47], [7.994, 5.859, 21.082], [1.148, 0.463, 23.213], [6.397, 8.372, 24.31], [2.893, 3.125, 24.312], [6.397, 9.846, 22.921], [0.841, 2.897, 20.262], [9.918, 1.414, 20.458], [6.396, 1.873, 22.727], [1.206, 0.496, 21.114], [3.036, 6.07, 18.972], [4.645, 1.829, 24.685], [1.146, 1.834, 24.685], [4.965, 8.618, 20.321], [6.54, 1.685, 20.544], [9.896, 3.127, 24.312], [2.898, 9.848, 22.926], [9.804, 7.169, 20.445], [6.393, 3.124, 24.312], [10.481, 6.483, 14.878], [1.147, 7.082, 24.686], [9.9, 8.376, 24.314], [4.679, 4.84, 19.412], [2.897, 1.876, 22.727], [8.408, 3.506, 15.199], [4.646, 0.462, 23.212], [4.644, 5.71, 23.205], [6.596, 7.482, 20.748], [6.4, 7.122, 22.723], [4.602, 1.093, 21.063], [8.142, 1.829, 24.683], [1.335, 9.771, 18.502], [3.24, 3.701, 20.17], [2.922, 7.394, 20.453], [8.147, 7.079, 24.679], [1.146, 5.715, 23.209], [2.702, 1.852, 20.687], [1.142, 4.276, 24.739], [8.129, 0.617, 21.145], [8.507, 2.804, 20.041], [4.591, 6.058, 21.081], [4.645, 4.27, 24.733], [1.351, 4.633, 19.326], [6.151, 3.661, 20.126], [9.902, 1.878, 22.728], [2.897, 8.374, 24.312], [5.888, 8.626, 17.771], [0.838, 5.484, 17.474], [3.236, 8.944, 18.842], [10.183, 0.342, 18.781], [8.145, 4.271, 24.734], [8.28, 8.406, 20.888], [9.899, 9.848, 22.925], [7.215, 2.104, 17.852], [8.725, 7.314, 18.601], [6.396, 4.596, 22.92], [7.275, 7.081, 17.426], [8.025, 9.988, 16.763], [4.648, 7.077, 24.679], [2.895, 7.125, 22.725], [9.907, 7.128, 22.726], [6.079, 1.563, 15.68], [8.145, 5.71, 23.208], [0.975, 8.316, 19.948], [2.893, 4.598, 22.924], [8.146, 0.46, 23.212], [4.649, 9.519, 24.737], [8.145, 9.52, 24.738], [1.149, 9.524, 24.742], [6.699, 3.468, 16.302], [4.797, 4.272, 13.04], [1.236, 0.215, 16.442], [6.094, 0.153, 19.205], [8.88, 1.776, 11.973], [6.961, 0.558, 12.86], [2.393, 2.324, 12.436], [5.03, 1.492, 12.794], [3.344, 2.139, 17.401], [4.14, 5.508, 14.37], [2.93, 2.016, 15.562], [9.914, 5.215, 19.59], [4.516, 0.234, 17.465], [5.4, 4.898, 15.585], [8.471, 0.831, 14.323], [1.248, 6.72, 16.258], [0.213, 1.646, 14.797], [9.206, 2.604, 13.795], [6.247, 6.226, 19.088], [2.056, 3.334, 17.797], [3.023, 6.558, 15.636], [6.471, 9.227, 13.451], [2.576, 1.01, 18.82], [6.486, 0.507, 17.193], [7.042, 2.832, 13.083], [4.783, 3.34, 17.71], [3.161, 0.513, 12.152], [9.676, 10.422, 15.782]]}, "run_times": ["melt and quench of 2 cells with the learned potential PET-MAD, 64 runs (171 atoms): 2,105 to 7,622 s each on 4 vCPUs (AMD EPYC, Intel Xeon).", "r²SCAN relaxation, 127 runs (171 atoms): 131 to 678 s each on 16 vCPUs (AMD EPYC, Intel Xeon).", "HSE06 single point, 4 runs (171 atoms): 549 to 724 s each on 16 vCPUs (AMD EPYC)."]}